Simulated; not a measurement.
{"material": "Ni3Sn4", "structure_type": "space group C2/m", "space_group": "C2/m (12)", "method": "Plane-wave PAW DFT, on a perfect, fully ordered crystal. r²SCAN, PBEsol and RPBE each relaxed it at 0 K within its space group, and searched its primitive cell for a lower electronic or magnetic state. Each keeps its own lattice. The main method is r²SCAN, whose lattice and moments any further method takes, with no such search. Spin–orbit coupling is left out unless it's named. Each film or square line is a flawless single crystal at 295 K, with the bulk's bands, and with walls that are assumed to scatter every electron diffusely. Grain boundaries, liners, surface states and confinement are left out, so the narrowest widths only show that model's limit. It's solved in the relaxation-time approximation, in which each state takes the transport time of the nearest patch of the Fermi surface in the bulk's full Boltzmann solution for scattering by phonons. A mean is over 192 evenly spread orientations, as for long grains in series.", "lab_check": "This model passed its lab check on elemental metals' films. With diffuse faces the main method differed from 16 measured rises in resistivity of thin single-crystal films, of 6 elemental metals and nearly all from one laboratory, by 39% on average (12 too low), where our limit for passing is 50%, and gave about half of the one magnet's. It differed from 12 less certain values by a factor of 1.5 on average. An earlier study of this model missed a stricter limit on more films. Lines are unchecked. No compound has a firm check.", "conventional_cell_by_method": {"r²SCAN": {"a_A": 12.1811, "b_A": 4.0581, "c_A": 5.203, "beta_deg": 105.09}, "PBEsol": {"a_A": 12.1147, "b_A": 4.0329, "c_A": 5.1883, "beta_deg": 105.28}, "RPBE": {"a_A": 12.4188, "b_A": 4.139, "c_A": 5.3207, "beta_deg": 105.05}}, "primitive_cell_in_r²SCAN": {"vectors_A": [[6.0906, -2.029, 0.0], [6.0906, 2.029, 0.0], [-1.3546, 0.0, 5.0235]], "fractional_sites": [["Ni", 0.0, 0.0, 0.0], ["Ni", 0.2153, 0.2153, 0.3363], ["Ni", 0.7847, 0.7847, 0.6637], ["Sn", 0.1723, 0.1723, 0.8126], ["Sn", 0.8277, 0.8277, 0.1874], ["Sn", 0.4275, 0.4275, 0.6864], ["Sn", 0.5725, 0.5725, 0.3136]]}, "largest_difference_from_a_fuller_solution_on_the_Cartesian_axes_at_5_to_20_nm_percent": {"r²SCAN": 1.0, "PBEsol": 0.9, "RPBE": 0.9, "r²SCAN with spin–orbit coupling": 1.0}, "widths_nm": [2, 3, 4, 5, 7, 10, 15, 20, 30, 50], "mean_resistivity_uohm_cm": {"r²SCAN": {"bulk": 15.4, "film": [52.5, 41.4, 35.5, 31.8, 27.3, 23.8, 21.0, 19.5, 18.1, 16.9], "line": [98.8, 71.5, 57.6, 49.2, 39.5, 32.2, 26.4, 23.5, 20.7, 18.4]}, "PBEsol": {"bulk": 14.1, "film": [49.9, 39.3, 33.6, 30.0, 25.7, 22.3, 19.5, 18.1, 16.7, 15.6], "line": [95.1, 68.6, 55.1, 47.0, 37.6, 30.4, 24.8, 22.0, 19.2, 17.1]}, "RPBE": {"bulk": 17.9, "film": [56.6, 44.9, 38.7, 34.8, 30.1, 26.5, 23.5, 22.1, 20.6, 19.4], "line": [103.0, 75.3, 61.0, 52.4, 42.5, 34.9, 29.0, 26.1, 23.2, 21.0]}, "r²SCAN with spin–orbit coupling": {"bulk": 16.0, "film": [53.6, 42.4, 36.4, 32.6, 28.1, 24.5, 21.6, 20.1, 18.7, 17.5], "line": [100.0, 72.7, 58.7, 50.2, 40.4, 32.9, 27.1, 24.2, 21.3, 19.0]}}, "least_and_most_of_the_orientations_tried_in_r²SCAN_uohm_cm": {"film": {"5 nm": [16.5, 57.1], "10 nm": [13.0, 41.5], "20 nm": [11.1, 32.7]}, "line": {"5 nm": [27.5, 85.0], "10 nm": [18.2, 54.5], "20 nm": [13.5, 39.3]}}, "by_top_face_in_r²SCAN_uohm_cm": {"(001), with the current along [010]": {"film": {"5 nm": 18.3, "10 nm": 13.8, "20 nm": 11.4}, "line": {"5 nm": 27.6, "10 nm": 18.2, "20 nm": 13.5}}, "(001), with the current at right angles to [010]": {"film": {"5 nm": 40.6, "10 nm": 30.3, "20 nm": 24.9}, "line": {"5 nm": 75.1, "10 nm": 47.0, "20 nm": 32.9}}, "(100), with the current along [010]": {"film": {"5 nm": 18.3, "10 nm": 13.8, "20 nm": 11.5}, "line": {"5 nm": 27.7, "10 nm": 18.4, "20 nm": 13.6}}, "(100), with the current at right angles to [010]": {"film": {"5 nm": 23.7, "10 nm": 19.0, "20 nm": 16.5}, "line": {"5 nm": 33.8, "10 nm": 24.4, "20 nm": 19.4}}, "(010), with the current along [001]": {"film": {"5 nm": 24.4, "10 nm": 19.9, "20 nm": 17.2}, "line": {"5 nm": 33.8, "10 nm": 24.4, "20 nm": 19.4}}, "(010), with the current at right angles to [001]": {"film": {"5 nm": 55.7, "10 nm": 40.6, "20 nm": 31.9}, "line": {"5 nm": 84.1, "10 nm": 53.4, "20 nm": 37.7}}, "(110), with the current along [001]": {"film": {"5 nm": 24.7, "10 nm": 19.9, "20 nm": 17.1}, "line": {"5 nm": 33.8, "10 nm": 24.4, "20 nm": 19.4}}, "(110), with the current at right angles to [001]": {"film": {"5 nm": 51.3, "10 nm": 37.1, "20 nm": 29.2}, "line": {"5 nm": 76.8, "10 nm": 48.8, "20 nm": 34.7}}, "(101), with the current along [010]": {"film": {"5 nm": 16.5, "10 nm": 13.0, "20 nm": 11.1}, "line": {"5 nm": 27.5, "10 nm": 18.2, "20 nm": 13.5}}, "(101), with the current at right angles to [010]": {"film": {"5 nm": 26.2, "10 nm": 21.2, "20 nm": 18.5}, "line": {"5 nm": 54.3, "10 nm": 34.7, "20 nm": 24.8}}, "(011), with the current along [01-1]": {"film": {"5 nm": 30.4, "10 nm": 21.2, "20 nm": 16.4}, "line": {"5 nm": 41.8, "10 nm": 26.5, "20 nm": 18.9}}, "(011), with the current at right angles to [01-1]": {"film": {"5 nm": 53.0, "10 nm": 37.6, "20 nm": 29.4}, "line": {"5 nm": 80.8, "10 nm": 50.9, "20 nm": 35.8}}, "(111), with the current along [1-10]": {"film": {"5 nm": 44.4, "10 nm": 31.7, "20 nm": 25.1}, "line": {"5 nm": 68.2, "10 nm": 43.0, "20 nm": 30.5}}, "(111), with the current at right angles to [1-10]": {"film": {"5 nm": 28.8, "10 nm": 20.4, "20 nm": 16.0}, "line": {"5 nm": 41.9, "10 nm": 26.6, "20 nm": 19.0}}}, "mean_resistivity_of_a_10_nm_line": {"range_across_methods_as_percent_of_their_mean": 14.0, "over_copper's_in_the_same_functional": {"r²SCAN": 3.96, "PBEsol": 3.79, "RPBE": 4.02, "r²SCAN with spin–orbit coupling": 4.06}}, "mean_resistivity_of_a_5_nm_line": {"range_across_methods_as_percent_of_their_mean": 11.0, "over_copper's_in_the_same_functional": {"r²SCAN": 3.39, "PBEsol": 3.27, "RPBE": 3.4, "r²SCAN with spin–orbit coupling": 3.46}}, "run_times": ["r²SCAN relaxation of the crystal, with a search for lower electronic states, in the DFT code (7 atoms): 187 s on 32 vCPUs (AMD EPYC).", "PBEsol relaxation of the crystal, with a search for lower electronic states, in the DFT code (7 atoms): 198 s on 32 vCPUs (Intel Xeon).", "RPBE relaxation of the crystal, with a search for lower electronic states, in the DFT code (7 atoms): 425 s on 32 vCPUs (Intel Xeon).", "r²SCAN phonons and phonon-limited resistivity, in the DFT code (7 atoms): 5,745 s on 32 vCPUs (AMD EPYC).", "PBEsol phonons and phonon-limited resistivity, in the DFT code (7 atoms): 4,366 s on 32 vCPUs (Intel Xeon).", "RPBE phonons and phonon-limited resistivity, in the DFT code (7 atoms): 3,326 s on 32 vCPUs (AMD EPYC).", "r²SCAN with spin–orbit coupling phonons and phonon-limited resistivity, in the DFT code, in which at least one calculation stopped for want of memory: 39,356 s on 32 vCPUs (AMD EPYC).", "r²SCAN with spin–orbit coupling phonons and phonon-limited resistivity, in the DFT code (7 atoms): 3,578 s on one H100."]}